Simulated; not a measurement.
{"formula": "Mg6GaSi", "space_group": "Amm2", "property": "relaxed structure and formation energy", "method": {"name": "r²SCAN", "program": "dft", "known_error": "On alloys and other crystals with few anions or none in our tests, it missed measured formation enthalpies by 0.05 eV per atom and volumes by 1.5% on average. Its competing phases and elements may have used any of our builds. Put on one zero, their energies agreed within 0.13 meV per atom in nine of ten, but about one magnetic run in fifty ended in another state."}, "notes": ["A learned potential took the relaxation's first steps, and DFT finished it. No distortion of lower symmetry was looked for, except any that an order of spins or orbitals brings, so the crystal may be unstable against one.", "The hull is built from a list of measured and predicted phases of these elements, in the same method. Most of those were relaxed by a learned potential and then loosely by DFT, which in a few left the potential's cell as it was.", "The states at the Fermi level are averaged over about 0.1 eV.", "A label such as Mg1 counts that element's sites, in the structure's order.", "The formation energy is relative to hcp Mg, α-Ga and diamond Si."], "structure": {"cell": {"a": 4.341, "b": 7.777, "c": 9.592}, "sites": [["Mg", "2a", 0, 0, 0], ["Mg", "2b", 0.5, 0, 0.2227], ["Mg", "4d", 0, 0.203, 0.724], ["Mg", "4e", 0.5, 0.2065, 0.4921], ["Ga", "2a", 0, 0, 0.415], ["Si", "2b", 0.5, 0, 0.8079]], "relaxed_in": "r²SCAN", "before_relaxation": {"source": "a calculated one from the Alexandria database", "space_group": "Amm2", "cell": {"a": 4.235, "b": 7.97, "c": 9.884}, "sites": [["Mg", "2a", 0, 0, 0], ["Mg", "2b", 0.5, 0, 0.2218], ["Mg", "4d", 0, 0.2008, 0.7256], ["Mg", "4e", 0.5, 0.2143, 0.4905], ["Ga", "2a", 0, 0, 0.4183], ["Si", "2b", 0.5, 0, 0.8153]]}}, "values": {"formation_energy_eV_per_atom": -0.041, "energy_above_hull_meV_per_atom": 98, "cohesive_energy_eV_per_atom": 2.26, "band_gap_eV": 0.0, "states_at_fermi_level_per_eV_per_atom": 0.38, "unenhanced_sommerfeld_coefficient_mJ_per_K2_per_mol_of_atoms": 0.88, "density_g_per_cm3": 2.5, "volume_Å3_per_atom": 20.24, "magnetic_order": "none", "dimensions_of_bonding": 3, "is_polar": true, "nearest_neighbours_Å": {"Mg–Ga": 2.8, "Mg–Si": 2.8}, "neighbours": {"Mg1": "2 Si at 2.85 Å and 10 Mg (2 at 3.05, 2 at 3.08 and 6 at 3.15 Å)", "Mg2": "2 Ga at 2.85 Å and 10 Mg at 3.04 to 3.18 Å [distorted cuboctahedron]", "Mg3": "2 Si at 2.80 Å, 2 Ga at 2.95 and 3.36 Å and 9 Mg at 3.08 to 3.44 Å", "Mg4": "2 Ga at 2.80 Å, 1 Si at 2.89 Å and 9 Mg at 3.04 to 3.44 Å [1 more Si at 3.43 Å]", "Ga": "10 Mg (8 at 2.80 to 2.95 and 2 at 3.36 Å)", "Si": "8 Mg (4 at 2.80, 2 at 2.85 and 2 at 2.89 Å) [2 more Mg at 3.43 Å]"}, "lowest_mixture_of_other_formulas": [{"formula": "Mg5Ga2", "space_group": "Ibam", "share_of_atoms": 0.438, "formation_energy_eV_per_atom": -0.142, "structure_is_from": "the Materials Project"}, {"formula": "Mg2Si", "space_group": "Fm-3m", "share_of_atoms": 0.375, "formation_energy_eV_per_atom": -0.204, "structure_is_from": "the Materials Project"}, {"formula": "Mg", "share_of_atoms": 0.188}], "energy_above_that_mixture_meV_per_atom": 98}, "notes_on_the_results": {"notes": ["Another structure of this formula, one from the Materials Project in space group Amm2 too but with its atoms arranged differently, lies 75 meV per atom above the crystal.", "No moments survive from a start with parallel spins."]}, "run_times": {"relaxation_and_ground_state": ["The learned potential PET-MAD, first guess at the structure, which DFT may not use (8 atoms): 14 s on 4 vCPUs (AMD EPYC).", "r²SCAN single point, 4 runs (8 atoms): from 14 s (200 k-points, light settings) to 31 s (200 k-points, spin-polarised, light settings) on 4 vCPUs (Intel Xeon), summing to 92 s.", "r²SCAN relaxation, 2 runs (8 atoms): 10 s (252 k-points, 5 steps) and 14 s (540 k-points, 6 steps) on 16 vCPUs (Intel Xeon).", "r²SCAN single point with band energies (8 atoms, 288 k-points, bands at 247 k-points): 16 s on 16 vCPUs (Intel Xeon).", "Together these used 18 vCPU-minutes."]}}